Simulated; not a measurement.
{"formula": "Sr2YMn2GaO7", "space_group": "Ima2", "property": "Bader charges", "method": {"name": "r²SCAN+U (U = 1.7 eV on Mn), with Bader's analysis of the density", "program": "our DFT code", "known_error": "In our tests on over 100 crystals, our DFT code's and VASP's mean charges of an element differed by 0.01 e in the median, and by about 0.3 e at most, in perchlorates, where our DFT code's match a calculation with all the electrons."}, "notes": ["Sites are numbered by element in the order of the structure's list, and are given only where an element's atoms differ by 0.05 e or more.", "A Bader charge is not an oxidation state: in a salt it's usually smaller, and in an alloy it also counts how the atoms share the space.", "Our own script averages the atoms' charges, and gives any maximum of the density on a bond between two like atoms of a non-metal or metalloid to those atoms.", "The remaining notes are on the crystal's structure and ground state.", "In our tests on oxides of divalent Mn or Ni, the gap in r²SCAN with a U was mostly too narrow, by up to 1.8 eV.", "r²SCAN+U can choose the wrong magnetic order, or give one to a crystal that really has none."], "values": {"mean_charges_e": {"Sr": 1.6, "Y": 2.19, "Mn": 1.43, "Ga": 1.86, "O": -1.44}, "charges_of_unlike_sites_e": {"O1": -1.41, "O2": -1.46, "O3": -1.46, "O4": -1.43}, "mean_basin_volumes_Å3": {"Sr": 17.0, "Y": 12.8, "Mn": 10.7, "Ga": 9.5, "O": 14.9}}, "structure": {"cell": {"a": 22.197, "b": 5.823, "c": 5.645}, "sites": [["Sr", "8c", 0.1531, 0.0283, 0], ["Y", "4a", 0, 0, 0.0041], ["Mn", "8c", 0.0808, 0.5039, 0.01], ["Ga", "4b", 0.25, 0.5764, 0.9761], ["O", "4b", 0.25, 0.6449, 0.6474], ["O", "8c", 0.0638, 0.2083, 0.2234], ["O", "8c", 0.0701, 0.7014, 0.3095], ["O", "8c", 0.1774, 0.0578, 0.5368]], "relaxed_in": "r²SCAN+U (U = 1.7 eV on Mn)", "starting_structure": "a calculated one from the Materials Project"}, "ground_state": {"method": "r²SCAN+U", "program": "our DFT code", "energy_above_hull_meV_per_atom": 43, "magnetic_order": "antiferromagnetic"}, "run_times": {"this_property": ["Our DFT code, r²SCAN+U single point with Bader charges (52 atoms, 60 k-points, spin-polarised): 3.6 min on 16 vCPUs (AMD EPYC)."]}}